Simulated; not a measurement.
{"formula": "Cs2HgSn3S8", "space_group": "P2_12_12_1", "property": "relaxed structure and ground state", "method": {"name": "r²SCAN+rVV10", "program": "dft", "spin_orbit_shift_from": {"band gap": "r²SCAN+rVV10+SOC", "formation energy": "r²SCAN+rVV10+SOC"}, "in_general": "The crystal is relaxed with density functional theory in a plane-wave PAW code, using r²SCAN+rVV10, with spin. That is r²SCAN, a meta-GGA functional, with the nonlocal rVV10 term for dispersion forces. DFT starts from a learned potential's guess (PET-MAD or PET-OMat) where that lies near the starting structure, and from the starting structure too where the guess goes far. A few collinear magnetic orders are tried wherever a moment survives, and the relaxation keeps the starting symmetry unless such an order lowers it. All this is at 0 K, for perfectly ordered crystals, without zero-point energy, spin–orbit coupling or a Hubbard U."}, "values": {"volume_Å3_per_atom": 30.09, "density_g_per_cm3": 4.25, "formation_energy_eV_per_atom": -0.752, "cohesive_energy_eV_per_atom": 3.42, "band_gap_eV": 1.99, "least_direct_gap_eV": 1.99, "formation_energy_with_spin_orbit_eV_per_atom": -0.752, "band_gap_with_spin_orbit_eV": 1.98, "magnetic_order": "none"}, "structure": {"cell": {"a": 7.676, "b": 12.216, "c": 17.966}, "sites": [["Cs", "4a", 0.2353, 0.1836, 0.1594], ["Cs", "4a", 0.2468, 0.1297, 0.5515], ["Hg", "4a", 0.0262, 0.9956, 0.3488], ["Sn", "4a", 0.0147, 0.4787, 0.653], ["Sn", "4a", 0.2318, 0.4242, 0.9845], ["Sn", "4a", 0.2364, 0.4487, 0.322], ["S", "4a", 0.0059, 0.1013, 0.7385], ["S", "4a", 0.0018, 0.614, 0.5518], ["S", "4a", 0.0246, 0.8815, 0.2283], ["S", "4a", 0.0334, 0.8687, 0.4617], ["S", "4a", 0.2305, 0.8625, 0.8528], ["S", "4a", 0.2316, 0.6282, 0.1594], ["S", "4a", 0.2365, 0.6178, 0.9506], ["S", "4a", 0.2421, 0.6422, 0.3575]], "relaxed_in": "r²SCAN+rVV10", "starting_structure": "a measured one from the Crystallography Open Database", "before_relaxation": {"space_group": "P2_12_12_1", "cell": {"a": 7.667, "b": 12.341, "c": 17.901}, "sites": [["Cs", "4a", 0.2379, 0.1837, 0.1593], ["Cs", "4a", 0.2458, 0.1368, 0.5541], ["Hg", "4a", 0.0301, 0.9951, 0.3503], ["Sn", "4a", 0.0148, 0.4811, 0.6516], ["Sn", "4a", 0.231, 0.4269, 0.9842], ["Sn", "4a", 0.2344, 0.4534, 0.3196], ["S", "4a", 0.0041, 0.0988, 0.7388], ["S", "4a", 0.0041, 0.6121, 0.5509], ["S", "4a", 0.0246, 0.8854, 0.2294], ["S", "4a", 0.0326, 0.871, 0.4628], ["S", "4a", 0.2288, 0.8666, 0.854], ["S", "4a", 0.231, 0.6222, 0.1593], ["S", "4a", 0.2383, 0.6161, 0.9473], ["S", "4a", 0.2402, 0.6425, 0.3586]]}}, "measured": ["Measured at an unlisted temperature: a = 7.667 Å, b = 12.341 Å and c = 17.901 Å (Morris et al., Chemistry of Materials, 2013; COD 4001814). The relaxed volume is 0.5% smaller. In the measured cell, the relaxed fractional coordinates put every atom within 0.10 Å of its measured place."], "notes_on_the_results": {"notes": ["Relaxed Cs₂HgSn₃S₈: space group P2_12_12_1, 56 atoms in the primitive cell, 30.09 Å³ per atom, 4.25 g/cm³", "Neighbours: Cs1 has 11 S at 3.53 to 4.29 Å, 1 Cs at 4.29 Å, 4 Sn at 4.30 to 4.55 Å and 2 Hg at 4.31 and 4.41 Å [1 more S at 4.89 Å]. Cs2 has 9 S at 3.54 to 4.02 Å. Hg has 4 S (2 at 2.55, 1 at 2.56 and 1 at 2.58 Å) [HgS₄ tetrahedron, angles 98 to 117°]. Sn1, Sn2 and Sn3 have 4 S at 2.35 to 2.46 Å [SnS₄ tetrahedron, angles 94 to 118°]. S1, S2 and S7 have 2 Sn at 2.41 to 2.46 Å (85 to 102° apart) and 3 Cs at 3.58 to 4.29 Å. S3 has 1 Sn at 2.35 Å, 1 Hg at 2.58 Å (Sn–S–Hg 98°) and 3 Cs (1 at 3.63, 1 at 3.73 and 1 at 4.21 Å). S4 has 1 Sn at 2.35 Å, 1 Hg at 2.55 Å (Sn–S–Hg 98°) and 3 Cs (1 at 3.76, 1 at 3.93 and 1 at 4.02 Å). S5 has 1 Sn at 2.36 Å, 1 Hg at 2.55 Å (Sn–S–Hg 100°) and 2 Cs at 3.53 and 3.57 Å. S6 has 1 Sn at 2.35 Å, 1 Hg at 2.56 Å (Sn–S–Hg 107°) and 1 Cs at 3.54 Å. S8 has 2 Sn at 2.43 and 2.45 Å (86° apart) and 2 Cs at 3.71 and 4.06 Å. The shortest Sn–Sn distance is 3.32 Å and Hg–Sn 3.69 Å.", "Formation energy: −0.752 eV per atom, from bcc Cs (space group Im-3m), solid Hg (space group R-3m), grey Sn (space group Fd-3m) and orthorhombic S₈ (space group Fddd).", "Magnetism: no moments survive from a start with parallel spins.", "Band gap (r²SCAN+rVV10): 1.99 eV, direct, at Γ.", "Band gap in r²SCAN+rVV10, with spin–orbit coupling: 1.98 eV, against 1.99 eV without it. With it the gap is direct, or nearly so.", "In r²SCAN+rVV10 the coupling hardly changes the formation energy."]}, "run_times": {"this_calculation": ["The learned potential PET-MAD, first guess at the structure, which DFT may not use (56 atoms): 11 s on 4 vCPUs (Intel Xeon).", "r²SCAN+rVV10 single point, 3 runs (56 atoms): from 10 s (4 k-points) to 36 s (45 k-points) on 16 vCPUs (AMD EPYC), summing to 76 s.", "r²SCAN+rVV10 relaxation (56 atoms, 6 k-points, 7 steps): 39 s on 16 vCPUs (AMD EPYC).", "r²SCAN+rVV10 single point with band energies, 2 runs (56 atoms, 8 k-points): 51 s (bands at 4 k-points) and 53 s (bands at 27 k-points) on 16 vCPUs (AMD EPYC).", "r²SCAN+rVV10+SOC single point with band energies (56 atoms, 4 k-points, bands at 12 k-points): 2.9 min on 16 vCPUs (AMD EPYC).", "Together these used 1.8 vCPU-hours."]}}